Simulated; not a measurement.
{"formula": "Ti5NbSn2", "space_group": "I4/mmm", "property": "Bader charges", "method": {"name": "r²SCAN, with Bader's analysis of the density", "program": "our DFT code", "known_error": "In our tests on over 100 crystals, our DFT code's and VASP's mean charges of an element differed by 0.01 e in the median, and by about 0.3 e at most, in perchlorates, where our DFT code's match a calculation with all the electrons."}, "notes": ["Sites are numbered by element in the order of the structure's list, and are given only where an element's atoms differ by 0.05 e or more.", "A Bader charge is not an oxidation state: in a salt it's usually smaller, and in an alloy it also counts how the atoms share the space.", "Our own script averages the atoms' charges, and gives any maximum of the density on a bond between two like atoms of a non-metal or metalloid to those atoms.", "Electrons between the atoms, as in an electride, count as an atom's unless the density has a maximum there.", "The values leave out spin–orbit coupling.", "The remaining notes are on the crystal's structure and ground state.", "r²SCAN can give a metal moments that are too large, or that the real one lacks, and can choose the wrong order."], "caution": "The crystal's structure or ground state is in some doubt; see the notes after the results.", "values": {"mean_charges_e": {"Ti": 0.72, "Nb": -0.44, "Sn": -1.57}, "charges_of_unlike_sites_e": {"Ti1": 0.59, "Ti2": 0.75}, "mean_basin_volumes_Å3": {"Ti": 13.7, "Nb": 21.6, "Sn": 26.9}}, "structure": {"cell": {"a": 6.197, "c": 7.506}, "sites": [["Ti", "2a", 0, 0, 0], ["Ti", "8f", 0.25, 0.25, 0.25], ["Nb", "2b", 0, 0, 0.5], ["Sn", "4c", 0, 0.5, 0]], "relaxed_in": "r²SCAN", "starting_structure": "a calculated one from the Alexandria database"}, "ground_state": {"method": "r²SCAN", "program": "our DFT code", "energy_above_hull_meV_per_atom": 40, "magnetic_order": "ferromagnetic"}, "notes_on_the_results": {"notes": ["The remaining notes are on the crystal's structure and ground state.", "Another structure of this formula, one from OQMD in space group P-4m2, lies 11 meV per atom below the crystal."]}, "run_times": {"this_property": ["Our DFT code, r²SCAN single point with Bader charges (8 atoms, 9×9×9 k-mesh, spin-polarised): 69 s on 4 vCPUs (Intel Xeon)."]}}